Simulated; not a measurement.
{"formula": "Ba2ZnF6", "space_group": "I4/mmm", "property": "lattice thermal conductivity", "of": {"temperature_K": 300}, "method": {"name": "harmonic phonons by finite displacements in r²SCAN", "program": "Our DFT code for the forces and phonopy 4.13 for the interpolation, with our own scripts for the force constants and sums", "known_error": "In our tests of r²SCAN, 11 of 136 crystals with a measured structure had an imaginary mode, and in 7 crystals whose lowest mode was at 20i to 73i cm⁻¹, VASP's lay within 9 cm⁻¹ of it."}, "notes": ["Wavevectors q are in the reciprocal axes of the conventional cell.", "The remaining notes are on the crystal's structure and ground state.", "The gap of a halide in r²SCAN is typically 25 to 35% too narrow, by our tests."], "caution": "Some of these results are doubtful; see the notes after them.", "structure": {"cell": {"a": 4.122, "c": 15.965}, "sites": [["Ba", "4e", 0, 0, 0.3496], ["Zn", "2a", 0, 0, 0], ["F", "4c", 0, 0.5, 0], ["F", "4d", 0, 0.5, 0.25], ["F", "4e", 0, 0, 0.1212]], "relaxed_in": "r²SCAN", "starting_structure": "a calculated one from the Materials Project"}, "values": {"conductivity_W_per_m_K": null}, "ground_state": {"method": "r²SCAN", "program": "our DFT code", "energy_above_hull_meV_per_atom": 4, "magnetic_order": "none"}, "notes_on_the_results": {"notes": ["No conductivity was calculated, since the Boltzmann equation needs every phonon to be real.", "There are imaginary modes at 4 of the 10 wavevectors that were calculated. The lowest calculated mode is 81i cm⁻¹ at q = (1/2, 1/2, 1/2). It has 100% of its kinetic energy on F, and moves the atoms mostly perpendicular to c. F moves furthest. So the crystal would distort at 0 K, unless zero-point motion prevents it. Heat can make such a structure stable, which harmonic phonons can't show."]}, "run_times": {"this_property": ["Our DFT code, r²SCAN single point, 11 runs (9 atoms, 128 k-points): 8 to 20 s each on 4 vCPUs (AMD EPYC), summing to 3.0 min.", "Our DFT code, r²SCAN single point, 48 runs: from 8 s (18 atoms, 64 k-points) to 25 s (36 atoms, 32 k-points) on 16 vCPUs (AMD EPYC), summing to 13 min.", "Our DFT code, r²SCAN DFPT permittivity and Born charges with their ground state (9 atoms, 64 k-points, further k-points of its own for the field's response): 17 s on 4 vCPUs (AMD EPYC).", "phonopy, phonon spectrum and thermal properties from given force constants (9 atoms): 3 s on 4 vCPUs (AMD EPYC).", "phonopy, phonon density of states from given force constants (9 atoms): 2 s on 4 vCPUs (AMD EPYC).", "Together these used 3.6 vCPU-hours."]}}